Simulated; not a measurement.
{"formula": "LaAu2Zn6", "space_group": "P4/mmm", "property": "Bader charges", "method": {"name": "r²SCAN, with Bader's analysis of the density", "program": "our DFT code", "known_error": "In our tests on over 100 crystals, our DFT code's and VASP's mean charges of an element differed by 0.01 e in the median, and by about 0.3 e at most, in perchlorates, where our DFT code's match a calculation with all the electrons."}, "notes": ["Sites are numbered by element in the order of the structure's list, and are given only where an element's atoms differ by 0.05 e or more.", "A Bader charge is not an oxidation state: in a salt it's usually smaller, and in an alloy it also counts how the atoms share the space.", "Our own script averages the atoms' charges, and gives any maximum of the density on a bond between two like atoms of a non-metal or metalloid to those atoms.", "Electrons between the atoms, as in an electride, count as an atom's unless the density has a maximum there.", "The values leave out spin–orbit coupling."], "values": {"mean_charges_e": {"La": 1.71, "Au": -1.08, "Zn": 0.08}, "charges_of_unlike_sites_e": {"Zn1": -0.16, "Zn2": 0.07, "Zn3": 0.13}, "mean_basin_volumes_Å3": {"La": 22.1, "Au": 24.7, "Zn": 14.9}}, "structure": {"cell": {"a": 4.233, "c": 8.971}, "sites": [["La", "1a", 0, 0, 0], ["Au", "2h", 0.5, 0.5, 0.1523], ["Zn", "1b", 0, 0, 0.5], ["Zn", "1d", 0.5, 0.5, 0.5], ["Zn", "4i", 0, 0.5, 0.3214]], "relaxed_in": "r²SCAN", "starting_structure": "a calculated one from the Alexandria database"}, "ground_state": {"method": "r²SCAN", "program": "our DFT code", "energy_above_hull_meV_per_atom": 67, "magnetic_order": "none"}, "run_times": {"this_property": ["Our DFT code, r²SCAN single point with Bader charges (9 atoms, 576 k-points): 22 s on 4 vCPUs (Intel Xeon)."]}}